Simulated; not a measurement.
{"series": "Permittivity and gap: Ruddlesden–Popper Sr₅Ti₄O₁₃ with n times 1 Ca for Sr, in the lowest arrangement found, stress-free", "what_changes": "the share", "about": "These values are gathered from the members' own records, and the series may have further members that aren't given here. A pair of members is compared in the methods that have both. The methods disagree on it if two put it in opposite orders, each by more than any stated margin, and it's otherwise too close to tell if one is within that margin. Signs are counted likewise. A percentage is null where the mean size is within the margin. Agreement between methods doesn't show that they're right.", "quantities": [{"quantity": "1000 over the mean static permittivity", "methods_and_checks": [{"for": ["n = 0"], "about": "DFT in VASP at 0 K, in small ordered cells, from structures that the learned potential PET-MAD proposed. Each functional has its own relaxations. A ferroelectric cell's permittivity is that of one frozen domain. So a dopant or strain that makes it more polar can lower it here, and yet raise it at room temperature, by bringing the Curie point nearer. No such permittivity has a check against measurements. Of the checks against measurements that bear on such cells, r²SCAN+rVV10 passed 2 and missed 2, as the members' records say."}, {"for": ["n = 1 in 2 formula units, Sr₉CaTi₈O₂₆", "n = 2 in 2 formula units, Sr₈Ca₂Ti₈O₂₆", "n = 4 in 2 formula units, Sr₆Ca₄Ti₈O₂₆"], "about": "DFT in VASP at 0 K, in small ordered cells, from structures that the learned potential PET-MAD proposed. Each functional has its own relaxations. A ferroelectric cell's permittivity is that of one frozen domain. So a dopant or strain that makes it more polar can lower it here, and yet raise it at room temperature, by bringing the Curie point nearer. No such permittivity has a check against measurements. Of the checks against measurements that bear on such cells, r²SCAN+rVV10 passed 2 and missed 3, as the members' records say. It missed the check of changes with doping and alloying. A doped cell is one arrangement in one shape of cell, either of which can decide the sign of a change."}]}, {"quantity": "the permittivity between fields of ±1 MV/cm along the most polarisable axis", "methods_and_checks": [{"for": ["n = 0"], "about": "DFT in VASP at 0 K, in small ordered cells, from structures that the learned potential PET-MAD proposed. Each functional has its own relaxations. Of the checks against measurements that bear on such cells, r²SCAN+rVV10 passed none and missed 1, as the members' records say."}, {"for": ["n = 1 in 2 formula units, Sr₉CaTi₈O₂₆", "n = 2 in 2 formula units, Sr₈Ca₂Ti₈O₂₆", "n = 4 in 2 formula units, Sr₆Ca₄Ti₈O₂₆"], "about": "DFT in VASP at 0 K, in small ordered cells, from structures that the learned potential PET-MAD proposed. Each functional has its own relaxations. Of the checks against measurements that bear on such cells, r²SCAN+rVV10 passed none and missed 1, as the members' records say. A doped cell is one arrangement in one shape of cell, either of which can decide the sign of a change."}], "agreement": {"margin": 4.5, "all methods": {"on_each_pair's_order": {"agree": 5, "disagree": 0, "too_close_to_tell": 1}}, "LDA against r²SCAN+rVV10": {"on_each_pair's_order": {"agree": 5, "disagree": 0, "too_close_to_tell": 1}, "mean_difference": -18.5, "mean_absolute_difference_as_percent_of_the_mean_size": 12.0}}}, {"quantity": "the gap, in eV", "methods_and_checks": [{"for": ["n = 0"], "about": "DFT in VASP at 0 K, in small ordered cells, from structures that the learned potential PET-MAD proposed. Each functional has its own relaxations, but for the hybrids and any G₀W₀, which are on the r²SCAN+rVV10 structures. Of the checks against measurements that bear on such cells, HSE06 passed 1 and missed none, as the members' records say."}, {"for": ["n = 1 in 2 formula units, Sr₉CaTi₈O₂₆", "n = 2 in 2 formula units, Sr₈Ca₂Ti₈O₂₆", "n = 4 in 2 formula units, Sr₆Ca₄Ti₈O₂₆"], "about": "DFT in VASP at 0 K, in small ordered cells, from structures that the learned potential PET-MAD proposed. Each functional has its own relaxations, but for the hybrids and any G₀W₀, which are on the r²SCAN+rVV10 structures. Of the checks against measurements that bear on such cells, HSE06 passed 1 and missed none, as the members' records say. A doped cell is one arrangement in one shape of cell, either of which can decide the sign of a change."}], "agreement": {"margin": 0.02, "all methods": {"on_each_pair's_order": {"agree": 2, "disagree": 0, "too_close_to_tell": 4}}, "LDA against r²SCAN+rVV10": {"on_each_pair's_order": {"agree": 2, "disagree": 0, "too_close_to_tell": 4}, "mean_difference": -0.383, "mean_absolute_difference_as_percent_of_the_mean_size": 17.0}, "HSE06 against r²SCAN+rVV10": {"on_each_pair's_order": {"agree": 3, "disagree": 0, "too_close_to_tell": 3}, "mean_difference": 1.14, "mean_absolute_difference_as_percent_of_the_mean_size": 50.4}, "dielectric-dependent hybrid against r²SCAN+rVV10": {"on_each_pair's_order": {"agree": 3, "disagree": 0, "too_close_to_tell": 3}, "mean_difference": 1.15, "mean_absolute_difference_as_percent_of_the_mean_size": 51.0}}}]}